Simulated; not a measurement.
{"formula": "MgIrPtAl", "space_group": "F-43m", "property": "optical response and colour of a metal", "method": {"name": "r²SCAN", "program": "dft", "known_error": "In our tests on 21 metals, its reflectance near 633 nm missed the measured one by 4 percentage points in the median, but by 19 to 28 in copper, TiN and AuAl₂, and in an earlier test by 38 in VN."}, "notes": ["The spectrum is that of independent particles, without local fields or spin–orbit coupling. The free electrons' damping isn't calculated, but taken as 0.1 eV. The transitions between bands are smeared by 0.1 eV, and their lifetimes, which would smooth peaks and dips, are left out.", "A reflectance is a flat surface's at normal incidence, and the colour is that of its mirror reflection in daylight. They and ε are means over polarisations. The film is free-standing and has that mean ε, and the sunlight is AM1.5G. The sphere is far smaller than the wavelength, and a value for a range is a mean over photon energy.", "The lowest plasmon is taken as the first energy at which ε₁ rises through zero with an ε₂ under 2, or under 5 if that zero is sharp. The strongest peak of energy loss can lie far higher. Over 8 eV ε₁ often grazes zero, so the plasmon can be many eV wide, and another zero could have counted. Its energy hasn't been tested against measurement."], "structure": {"cell": {"a": 6.106}, "sites": [["Mg", "4a", 0, 0, 0], ["Ir", "4c", 0.25, 0.25, 0.25], ["Pt", "4d", 0.75, 0.75, 0.75], ["Al", "4b", 0.5, 0.5, 0.5]], "relaxed_in": "r²SCAN", "starting_structure": "a calculated one from the Alexandria database"}, "values": {"unscreened_plasma_energy_of_free_electrons_eV": 5.51, "lowest_plasmon_eV": 19.53, "interband_onset_eV": null, "reflectance_percent": {"450 nm": 51, "550 nm": 56, "633 nm": 58, "650 nm": 59}, "permittivity_at_633_nm": {"ε1": -5.4, "ε2": 18}, "interband_ε2": {"0.5 eV": 55, "0.75 eV": 34, "1 eV": 29, "1.25 eV": 26, "1.5 eV": 23, "2 eV": 17, "3 eV": 10, "5 eV": 5.4}, "plasmonic_quality_−ε1/ε2_at_633_nm": 0.31, "colour_CIELAB": {"L*": 79, "a*": 2, "b*": 5, "C*": 5}, "sunlight_absorbed_by_an_opaque_piece_percent": 38, "daylight_through_a_10_nm_film_percent": 29, "absorption_of_a_small_sphere_in_water_um2_per_um3": {"400 to 700 nm": 20, "700 to 1350 nm": 5.4}, "mean_interband_ε2_from_800_to_2500_nm": 31}, "ground_state": {"method": "r²SCAN", "program": "dft", "energy_above_hull_meV_per_atom": 102, "magnetic_order": "none"}, "notes_on_the_results": {"notes": ["The mean ε₁ first rises through zero at 4.83 eV, but with an ε₂ of 5.9 that is too damped to count as a plasmon. The lowest zero that is sharp, or has little loss, is the plasmon at 19.53 eV.", "Up to 8 eV, the mean ε₂ of the transitions between bands has local peaks of 60 at 0.4 eV and 7.2 at 5.7 eV. It is already over 1 at 0.3 eV, the lowest energy that is looked at, so no onset is given. A clear window, in which it stays under 1 just above the plasmon, is looked for only where the plasmon lies under 5 eV.", "Between 0.5 and 5 eV, a small sphere of it in water absorbs with its most prominent peak at 4.88 eV, where its cross-section for each volume is 65 μm² per μm³ and ε is 0.12 + 5.7i. The sphere's plasmon needs ε₁ near −3.5 and a small ε₂."]}, "run_times": {"this_property": ["r²SCAN single point with independent-particle optics (4 atoms, 1,024 k-points, 55 bands, k·p interpolation between the k-points): 23 s on 4 vCPUs (AMD EPYC)."]}}